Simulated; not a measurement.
{"formula": "BaSr2MnSe4", "space_group": "Cmcm", "property": "effective masses", "method": {"name": "r²SCAN+rVV10 without spin–orbit coupling or phonons, as the bare bands' conductivity masses, averaged over each edge's carriers at 300 K", "program": "The DFT code and BoltzTraP2 26.3.1", "known_error": "We have no test on magnets, whose masses depend strongly on the functional."}, "notes": ["A carrier's mass is the harmonic mean over directions.", "The distance to the next band is the least at one k-point, among the states within 0.1 eV of the edge.", "The masses are averaged over magnetic domains.", "The moments are held in their order, which a real crystal may have lost at 300 K. Another order, even of nearly the same energy, can halve or double a heavy mass.", "The remaining notes are on the crystal's structure and ground state.", "Without a U, the gap in r²SCAN+rVV10 of a compound with moments on an open d shell can be several times too narrow.", "r²SCAN+rVV10 can choose the wrong magnetic order, or give one to a crystal that really has none."], "values": {"electron_mass_mₑ": 0.7, "electron_masses_by_direction_mₑ": {"along a": 0.47, "along b": 0.78, "along c": 1.1}, "electron_density_of_states_mass_mₑ": 0.72, "effective_density_of_conduction_states_at_300_K_per_cm3": 1.5e+19, "distance_to_the_next_conduction_band_of_its_spin_eV": 0.11, "hole_mass_mₑ": 1.6, "hole_masses_by_direction_mₑ": {"along c": 0.64, "along a": 4.3, "along b": 17}, "hole_density_of_states_mass_mₑ": 2.8, "effective_density_of_valence_states_at_300_K_per_cm3": 1.2e+20, "distance_to_the_next_valence_band_of_its_spin_eV": 0.07}, "structure": {"cell": {"a": 4.357, "b": 14.578, "c": 15.095}, "sites": [["Ba", "4c", 0, 0.1129, 0.25], ["Sr", "8f", 0, 0.3686, 0.0522], ["Mn", "4c", 0, 0.8424, 0.25], ["Se", "4a", 0, 0, 0], ["Se", "4c", 0, 0.4371, 0.25], ["Se", "8f", 0, 0.2688, 0.6249]], "relaxed_in": "r²SCAN+rVV10", "starting_structure": "a calculated one from the Alexandria database"}, "ground_state": {"method": "r²SCAN+rVV10", "program": "dft", "energy_above_hull_meV_per_atom": 39, "magnetic_order": "antiferromagnetic"}, "notes_on_the_results": {"notes": ["The magnetic cell is twice as large as the crystal's primitive cell. That folds the bands, so the next band can be the same one, brought from another wavevector."]}, "run_times": {"this_property": ["r²SCAN+rVV10 single point with band energies, 6 runs (32 atoms, 48 k-points, spin-polarised): from 62 s (bands at 24 k-points) to 5.4 min (bands at 320 k-points) on 16 vCPUs (AMD EPYC), summing to 22 min.", "BoltzTraP2, band interpolation and Boltzmann transport (32 atoms, 20 bands, 486 irreducible k-points): 13 s on 4 vCPUs (Intel Xeon).", "Together these used 6.0 vCPU-hours."]}}